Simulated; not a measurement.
{"formula": "LaMgGa4", "space_group": "P6/mmm", "property": "orbital make-up of the electronic states", "method": {"name": "r²SCAN, with Löwdin's projections of the states", "program": "our DFT code", "known_error": "In our tests on 61 crystals, our DFT code and VASP agreed within 0.05 eV on a centre and 1 point on a share nine times in ten, but another choice of orbitals often changes a share by 10 to 60% of itself, and typically moves a centre by 0.1 eV, or by 0.3 for an early metal's d and 0.7 for a metal's p."}, "notes": ["Our DFT code projects the states on free atoms' orbitals, made orthogonal by Löwdin's method, and our own script averages over energy, so counts and shares are approximate.", "A shell's centre is the mean energy of the middle 80% of its filled states, over all its element's atoms, and its marks are the means around their 10% and 90% points. Its count includes its share of the bonds, so a formally empty shell has one too.", "Energies are from the Fermi level, and states are counted down to −12 eV, or −17 for La 5d, Ga 4s and Ga 4p. A shell may have gaps between its marks, so its centre is a mean and needn't be a level. Weight in a distant band can pull a mark far out, and the centre too.", "Densities of states are of both spins, and are converged to about 5%, except beside narrow peaks and in dips. Those at the Fermi level are averaged over about 0.1 eV, so beside a steep edge they take in its tail.", "The rest of the states lies in shells that aren't named, such as most elements' outer s, or in no orbital, as between the atoms. Most metals' empty p shells aren't projected on, so their neighbours' counts and shares take in part of that weight.", "The d shell of La is wide enough to take in part of the neighbours' states, so its weight in the filled states and at the Fermi level can be too high.", "The f shell of La is empty in the free atom, so its count is mixed in from other states, and its weight in the filled states and at the Fermi level depends much on the projection."], "values": {"filled_shells": {"La 5d": {"electrons_per_atom": 2.3, "centre_eV": -2.16, "lower_mark_eV": -6.6, "upper_mark_eV": -0.4}, "La 4f": {"electrons_per_atom": 0.1, "centre_eV": -1.51, "lower_mark_eV": -4.6, "upper_mark_eV": -0.2}, "Ga 4s": {"electrons_per_atom": 1.1, "centre_eV": -6.45, "lower_mark_eV": -9.6, "upper_mark_eV": -1.9}, "Ga 4p": {"electrons_per_atom": 2.2, "centre_eV": -3.23, "lower_mark_eV": -7.8, "upper_mark_eV": -0.7}}, "states_at_the_fermi_level_per_eV_per_atom": 0.29, "mean_states_per_eV_per_atom_in_ranges_from_the_fermi_level": {"−1.5 to 0 eV": 0.41, "−0.3 to 0 eV": 0.39, "0 to 0.3 eV": 0.28, "0 to 1.5 eV": 0.44}, "shares_at_the_fermi_level_percent": {"Ga 4p": 46, "La 5d": 27, "Ga 4s": 16, "La 4f": 3, "the rest": 9}, "states_at_the_fermi_level_per_eV_per_atom_of_its_element": {"La 5d": 0.47, "La 4f": 0.044, "Ga 4s": 0.069, "Ga 4p": 0.2}}, "structure": {"cell": {"a": 4.514, "c": 6.942}, "sites": [["La", "1a", 0, 0, 0], ["Mg", "1b", 0, 0, 0.5], ["Ga", "4h", "1/3", "2/3", 0.2962]], "relaxed_in": "r²SCAN", "starting_structure": "a calculated one from the Open Quantum Materials Database"}, "ground_state": {"method": "r²SCAN", "program": "our DFT code", "energy_above_hull_meV_per_atom": 17, "magnetic_order": "none"}, "notes_on_the_results": {"notes": ["Within 1.5 eV of the Fermi level the density of states, per eV and atom and averaged over about 0.1 eV, is highest (0.71) at +0.80 eV. Within 1.5 eV of the Fermi level it is lowest (0.20) at +0.40 eV."]}, "run_times": {"this_property": ["Our DFT code, r²SCAN single point with density of states (6 atoms, 405 k-points, 2,890-point k-mesh for the density of states): 23 s on 4 vCPUs (AMD EPYC)."]}}